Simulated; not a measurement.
{"formula": "TaPtTe5", "space_group": "Cmcm", "property": "Seebeck coefficient against doping and temperature", "of": {"carriers": "holes"}, "method": {"name": "Boltzmann equation at a constant relaxation time, on HSE06's bands with spin–orbit coupling, as our own script fitted them to its levels and r²SCAN's", "program": "The DFT code and BoltzTraP2 26.3.1", "known_error": "In our tests on five undoped semimetals at 300 K, it had the wrong sign in two, and missed the measured coefficients by 8 to 79 μV/K, while it gave another, Fe₂VAl, a false gap of about 1 eV. In later tests with the DFT code on ScAs and WSi₂, whose bands overlap by over 1 eV, it had the right signs, and missed their small coefficients by up to 7 μV/K. Our only test on a doped crystal whose bands overlap by over 0.1 eV in r²SCAN was Cu₃SbSe₄, which is really a semiconductor, and there it missed measured coefficients by up to 370 μV/K."}, "notes": ["Each mass is that of one parabolic band with as many holes and the same conductivity or Seebeck coefficient. Those are of the holes alone, and count the undoped crystal's own among them. The Seebeck mass is null where no such band was found.", "While one sign of carrier conducts, the coefficient depends on how the relaxation time changes with energy, and not on its length. The second set of values has scattering in proportion to the density of states, which in doped crystals missed measurements by more, nearly always falling short, and sometimes had the wrong sign. Among undoped semimetals it had the measured sign in CoSi, NbP, NbAs, TaAs and ScAs, but on r²SCAN's bands not in Fe₂VAl.", "Doping only moves the Fermi level in the static crystal's bands, which is crude at 10²¹ per cm³. Phonon drag and polarons are left out, and whether the crystal can be so doped or so heated isn't calculated."], "caution": "Some of these results are doubtful; see the notes after them.", "values": {"seebeck_coefficient_microvolt_per_K": null}, "structure": {"cell": {"a": 3.746, "b": 13.607, "c": 15.502}, "sites": [["Pt", "4a", 0, 0, 0], ["Ta", "4c", 0, 0.4898, 0.25], ["Te", "4c", 0, 0.8334, 0.25], ["Te", "8f", 0, 0.0999, 0.1483], ["Te", "8f", 0, 0.3918, 0.0806]], "relaxed_in": "r²SCAN+rVV10", "starting_structure": "a calculated one from the Materials Project"}, "ground_state": {"method": "r²SCAN+rVV10", "program": "dft", "energy_above_hull_meV_per_atom": 0, "magnetic_order": "none"}, "notes_on_the_results": {"notes": ["The interpolation misses further points by about 14 meV, which is more than our check allows. So the figures are only a guide, and aren't counted as this crystal's values.", "The bands are r²SCAN's, corrected by a fit to HSE06's own levels at 48 k-points. Near the edges the fit misses a point that is left out of it by about 3 meV, on average.", "The bands have an overlap of 2.32 eV, against an overlap of 2.03 eV in r²SCAN with spin–orbit coupling. A narrow gap or an overlap can change much with the method, and these results with it. HSE06 was made self-consistent on a thin k-mesh, which can widen a narrow gap by about 0.05 eV.", "Within 0.3 eV of their top, the valence bands have maxima at the zone-boundary point k = (0, 0, 0.5) (one valley). Here k is in the reciprocal axes of the conventional cell. Valleys with a barrier of under 15 meV between them count as one.", "BoltzTraP2 interpolated the bands from 689 k-points that symmetry leaves distinct, and misses further points in and around the overlap by about 14 meV.", "If the real crystal has a gap, even HSE06 may leave it too narrow or closed, since the structure was relaxed without one, which can move the bonds that set it.", "The undoped crystal's own electrons and holes change the coefficient by 10 μV/K or more up to 10²¹ per cm³ at 300 K, up to 10²¹ at 600 K and up to 10²¹ at 900 K, and the second set's often at heavier doping and lower temperature too. Those values, of which some even have their sign reversed, hang on the overlap, and on giving electrons and holes the same relaxation time.", "The undoped values hang on the overlap, and the coefficient above all on the assumption that electrons and holes have the same relaxation time.", "The values without an axis are for grains of all orientations side by side. It can conduct under 5% as well along b as it does at best, so the coefficient there is of little use, and a few carriers of the other sign can set it.", "The highest power factor is sought among the dopings of 10¹⁷ to 10²¹ per cm³ that give the coefficient the carriers' own sign, and leave the Fermi level within 0.5 eV of the overlap. At 300, 600 and 900 K it is still rising at one of those limits. At 300, 600 and 900 K its coefficient is under 100 μV/K in size, so the carriers' own conduction of heat would leave a poor thermoelectric."]}, "run_times": {"this_property": ["r²SCAN single point (14 atoms, 24 k-points): 10 s on 4 vCPUs (AMD EPYC).", "r²SCAN single point (14 atoms, 324 k-points): 14 s on 16 vCPUs (AMD EPYC).", "r²SCAN single point with band energies (14 atoms, 225 k-points, bands at 130 k-points): 23 s on 16 vCPUs (AMD EPYC).", "r²SCAN+SOC single point with band energies, 16 runs (14 atoms, 160 k-points): from 44 s (bands at 4 k-points) to 1.7 min (bands at 62 k-points) on 16 vCPUs (AMD EPYC), summing to 22 min.", "Gaussian-process model of a hybrid's correction to the bands, 4 runs: 1 to 2 s each on 4 vCPUs (AMD EPYC), summing to 6 s.", "HSE06+SOC single point with band energies, 7 runs (14 atoms, 12 k-points, bands at 6 k-points, light settings): 85 s to 1.8 min each on 32 vCPUs (AMD EPYC), summing to 11 min.", "BoltzTraP2, band interpolation and Boltzmann transport (14 atoms, 26 bands, 689 irreducible k-points): 34 s on 4 vCPUs (AMD EPYC).", "BoltzTraP2, band interpolation and search for valleys (14 atoms, 26 bands, 689 irreducible k-points): 17 s on 4 vCPUs (AMD EPYC).", "Together these used 12 vCPU-hours."]}}